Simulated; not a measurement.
{"formula": "ScPd", "space_group": "Pnma", "property": "relaxed structure and formation energy", "method": {"name": "r²SCAN", "program": "dft", "known_error": "On alloys and other crystals with few anions or none in our tests, it missed measured formation enthalpies by 0.05 eV per atom and volumes by 1.5% on average. Its competing phases and elements may have used any of our builds. Put on one zero, their energies agreed within 0.13 meV per atom in nine of ten, but about one magnetic run in fifty ended in another state."}, "notes": ["A learned potential took the relaxation's first steps, and DFT finished it. No distortion of lower symmetry was looked for, except any that an order of spins or orbitals brings, so the crystal may be unstable against one.", "The hull is built from a list of measured and predicted phases of these elements, in the same method. Most of those were relaxed by a learned potential and then loosely by DFT, which in a few left the potential's cell as it was.", "In our tests the cohesive energies of 22 transition metals missed by 0.4 eV per atom on average, and a compound carries its elements' errors in proportion.", "The states at the Fermi level are averaged over about 0.1 eV.", "The formation energy is relative to hcp Sc (ferromagnetic in r²SCAN, unlike the real metal; the moments lower that metal by about 40 meV per Sc atom) and fcc Pd (ferromagnetic in r²SCAN, unlike the real metal; the moments lower that metal by about 10 meV per Pd atom)."], "values": {"formation_energy_eV_per_atom": -0.886, "energy_above_hull_meV_per_atom": 22, "cohesive_energy_eV_per_atom": 4.95, "band_gap_eV": 0.0, "states_at_fermi_level_per_eV_per_atom": 0.57, "unenhanced_sommerfeld_coefficient_mJ_per_K2_per_mol_of_atoms": 1.34, "density_g_per_cm3": 6.8, "volume_Å3_per_atom": 18.49, "magnetic_order": "none", "dimensions_of_bonding": 3, "is_polar": false, "nearest_neighbours_Å": {"Sc–Pd": 2.69}, "neighbours": {"Sc": "7 Pd at 2.69 to 2.85 Å and 8 Sc (2 at 3.31 and 6 at 3.56 Å)", "Pd": "7 Sc at 2.69 to 2.85 Å and 4 Pd (2 at 2.87 and 2 at 3.26 Å)"}, "lowest_mixture_of_other_formulas": [{"formula": "Sc6Pd5", "space_group": "P2/m", "share_of_atoms": 0.611, "formation_energy_eV_per_atom": -0.794, "structure_is_from": "Alexandria"}, {"formula": "Sc3Pd4", "space_group": "R-3", "share_of_atoms": 0.389, "formation_energy_eV_per_atom": -0.918, "structure_is_by_analogy": true}], "energy_above_that_mixture_meV_per_atom": -44}, "measured": ["Measured on PdSc (CsCl type, Pm-3m): Sommerfeld coefficient 1.84 mJ/(K²·mol of atoms).", "Measured on PdSc (CsCl type, Pm-3m): band gap 0 eV (a metal, no gap).", "Measured on ScPd (Pm-3m): formation enthalpy -179 kJ/mol, or -0.926 eV/atom.", "Measured on ScPd (phase not stated): formation enthalpy -179 kJ/mol (298 K, high temperature calorimetry).", "Measured on ScPd (Pm-3m): formation enthalpy -179 kJ/mol.", "Measured on ScPd (Pm-3m): volume 17.69 Å³/atom (diffraction)."], "structure": {"cell": {"a": 6.264, "b": 4.525, "c": 5.219}, "sites": [["Sc", "4c", 0.1819, 0.25, 0.1482], ["Pd", "4c", 0.0414, 0.25, 0.6617]], "relaxed_in": "r²SCAN", "before_relaxation": {"source": "a calculated one from the Alexandria database", "space_group": "Pnma", "cell": {"a": 6.323, "b": 4.528, "c": 5.26}, "sites": [["Sc", "4c", 0.1823, 0.25, 0.1485], ["Pd", "4c", 0.0415, 0.25, 0.662]]}}, "notes_on_the_results": {"notes": ["The crystal lies 22 meV per atom above another structure of this formula, a measured one (COD 1523179) in space group Pm-3m. That structure has a formation energy of −0.908 eV per atom and 17.9 Å³ per atom, and is listed with 2 atoms in its primitive cell. On its own mesh of k-points, that structure's gap is zero in r²SCAN.", "No lower state came from starting with parallel or opposed spins."]}, "run_times": {"relaxation_and_ground_state": ["The learned potential PET-MAD, first guess at the structure, which DFT may not use (8 atoms): 10 s on 4 vCPUs (AMD EPYC).", "r²SCAN single point, 10 runs (8 atoms): from 10 s (72 k-points, spin-polarised) to 24 s (240 k-points, spin-polarised, light settings) on 4 vCPUs (AMD EPYC), summing to 2.8 min.", "r²SCAN single point, 2 runs (16 atoms, 120 k-points, spin-polarised, light settings): 15 to 19 s each on 16 vCPUs (AMD EPYC).", "r²SCAN relaxation (8 atoms, 240 k-points, 7 steps): 12 s on 16 vCPUs (AMD EPYC).", "r²SCAN single point with band energies (8 atoms, 300 k-points, bands at 270 k-points): 7 s on 16 vCPUs (AMD EPYC).", "Together these used 26 vCPU-minutes."]}}